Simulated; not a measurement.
{"formula": "Nb3Al", "space_group": "Pm-3n", "property": "sound speeds, the Debye temperature, and rough estimates of the thermal conductivity", "method": {"name": "Christoffel's equation for sound, starting from the crystal as relaxed in RPBE", "program": "dft", "in_general": "The elastic constants, from strained cells in the ground state's own method, give the speeds and the Debye temperature. Cahill's model gives the conductivity of a glass, and Slack's formula a rough one for the crystal, with no scattering calculated and the anharmonicity guessed from Poisson's ratio. In our test on 51 measured crystals, with r²SCAN's elastic constants, Slack's was typically off by a factor of 2.6, either way. The ground state's own program gives the stresses. Our own scripts fit the elastic constants to them, and apply the published formulas."}, "structure": {"cell": {"a": 5.227}, "sites": [["Nb", "6c", 0.25, 0, 0.5], ["Al", "2a", 0, 0, 0]], "relaxed_in": "RPBE", "starting_structure": "a calculated one from the Materials Project"}, "values": {"longitudinal_sound_speed_of_a_polycrystal_in_km/s": null, "shear_sound_speed_of_a_polycrystal_in_km/s": null, "Debye_mean_of_the_sound_speeds_in_km/s": null, "highest_sound_speed_in_any_direction_in_km/s": null, "lowest_sound_speed_in_any_direction_in_km/s": null, "acoustic_impedance_of_a_polycrystal_in_MRayl": null, "Debye_temperature_from_the_elastic_constants_in_K": null, "least_lattice_thermal_conductivity_at_300_K_by_Cahill's_model_in_W/(m_K)": null, "lattice_thermal_conductivity_at_300_K_by_Slack's_formula_in_W/(m_K)": null}, "notes_on_the_results": {"notes": ["Sound, from the elastic constants by the DFT code's RPBE: not settled. Two cells with opposite strains lie on average 2.53 meV per atom lower than they would if their stress were linear in the strain, so the stresses give no reliable elastic constants. That happens where a strain of that size tips the atoms towards another arrangement."]}, "run_times": {"this_calculation": ["RPBE relaxation in a fixed cell for the elastic constants, 3 runs (8 atoms, 13×13×13 k-mesh): from 4 s (1 step) to 38 s (6 steps) on 16 vCPUs (AMD EPYC), summing to 63 s.", "RPBE single point for the elastic constants (8 atoms, 13×13×13 k-mesh): 13 s on 4 vCPUs (AMD EPYC).", "Together these used 18 vCPU-minutes."]}}